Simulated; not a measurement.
{"series": "dissociative adsorption, as the cover of the other sites changes (reaction: Si₂H₆(g) → Si₂H₅* + H*; crystal: Si; face: (001)-2×1; at the two atoms of one dimer (bare Ge and bare Ge))", "what_changes": "the cover of the other sites", "about": "These values are gathered from the members' own records, and the series may have further members that aren't given here. A pair of members is compared in the methods that have both. The methods disagree on it if two put it in opposite orders, each by more than any stated margin, and it's otherwise too close to tell if one is within that margin. Signs are counted likewise. A percentage is null where the mean size is within the margin. Agreement between methods doesn't show that they're right.", "quantities": [{"quantity": "the barrier from the lowest earlier minimum on the surface to the saddle, in eV", "methods_and_checks": ["Plane-wave PAW DFT on slabs in the DFT code, with no zero-point terms. A learned potential proposed the structures, r²SCAN+rVV10 converged them, and any other method is a single point on those. This sort of step missed our check against measurements. Against 3 measured activation energies of hydrides' and HCl's sticking on Si(001) and Ge(001), with zero-point terms added and the lowest of our mechanisms for each, r²SCAN+rVV10 was off by 0.33 eV on average (98% of their mean size), and too low in each. On the same structures the error was 0.26 eV (77%) in HSE06-D3(BJ), 0.21 eV (62%) in rev-vdW-DF2, 0.19 eV (57%) in RPBE. An apparent activation energy of sticking is only a rough measure of the saddle's energy from the gas. RPBE has no dispersion term, so can put a state that dispersion binds, as it does a large adsorbed molecule, far too high. The methods' agreement is therefore also counted without it."], "members": [{"member": "H", "r²SCAN+rVV10": 0.4, "HSE06-D3(BJ)": 0.45, "rev-vdW-DF2": 0.49, "RPBE": 0.48, "ωB97M-V": 0.6}, {"member": "none", "r²SCAN+rVV10": 0.51, "HSE06-D3(BJ)": 0.62, "rev-vdW-DF2": 0.63, "RPBE": 0.5}], "agreement": {"margin": 0.03, "all methods but RPBE": {"on_each_member's_sign": {"agree": 2, "disagree": 0}, "on_each_pair's_order": {"agree": 1, "disagree": 0}}, "all methods": {"on_each_member's_sign": {"agree": 2, "disagree": 0}, "on_each_pair's_order": {"agree": 0, "disagree": 0, "too_close_to_tell": 1}}, "HSE06-D3(BJ) against r²SCAN+rVV10": {"on_each_member's_sign": {"agree": 2, "disagree": 0}, "on_each_pair's_order": {"agree": 1, "disagree": 0}, "mean_difference": 0.08, "mean_absolute_difference_as_percent_of_the_mean_size": 17.6, "mean_absolute_difference_in_changes_between_members_as_percent_of_their_mean_size": 54.5}, "rev-vdW-DF2 against r²SCAN+rVV10": {"on_each_member's_sign": {"agree": 2, "disagree": 0}, "on_each_pair's_order": {"agree": 1, "disagree": 0}, "mean_difference": 0.105, "mean_absolute_difference_as_percent_of_the_mean_size": 23.1, "mean_absolute_difference_in_changes_between_members_as_percent_of_their_mean_size": 27.3}, "RPBE against r²SCAN+rVV10": {"on_each_member's_sign": {"agree": 2, "disagree": 0}, "on_each_pair's_order": {"agree": 0, "disagree": 0, "too_close_to_tell": 1}, "mean_difference": 0.035, "mean_absolute_difference_as_percent_of_the_mean_size": 9.9, "mean_absolute_difference_in_changes_between_members_as_percent_of_their_mean_size": 81.8}}}, {"quantity": "the largest rise on the whole way from the reactants to the products, any desorption included, in eV", "methods_and_checks": ["Plane-wave PAW DFT on slabs in the DFT code, with no zero-point terms. A learned potential proposed the structures, r²SCAN+rVV10 converged them, and any other method is a single point on those. This sort of step missed our check against measurements. Against 3 measured activation energies of hydrides' and HCl's sticking on Si(001) and Ge(001), with zero-point terms added and the lowest of our mechanisms for each, r²SCAN+rVV10 was off by 0.33 eV on average (98% of their mean size), and too low in each. On the same structures the error was 0.26 eV (77%) in HSE06-D3(BJ), 0.21 eV (62%) in rev-vdW-DF2, 0.19 eV (57%) in RPBE. An apparent activation energy of sticking is only a rough measure of the saddle's energy from the gas. RPBE has no dispersion term, so can put a state that dispersion binds, as it does a large adsorbed molecule, far too high. The methods' agreement is therefore also counted without it."], "members": [{"member": "H", "r²SCAN+rVV10": 0.4, "HSE06-D3(BJ)": 0.45, "rev-vdW-DF2": 0.49, "RPBE": 0.65, "ωB97M-V": 0.6}, {"member": "none", "r²SCAN+rVV10": 0.51, "HSE06-D3(BJ)": 0.62, "rev-vdW-DF2": 0.63, "RPBE": 0.65}], "agreement": {"margin": 0.03, "all methods but RPBE": {"on_each_member's_sign": {"agree": 2, "disagree": 0}, "on_each_pair's_order": {"agree": 1, "disagree": 0}}, "all methods": {"on_each_member's_sign": {"agree": 2, "disagree": 0}, "on_each_pair's_order": {"agree": 0, "disagree": 0, "too_close_to_tell": 1}}, "HSE06-D3(BJ) against r²SCAN+rVV10": {"on_each_member's_sign": {"agree": 2, "disagree": 0}, "on_each_pair's_order": {"agree": 1, "disagree": 0}, "mean_difference": 0.08, "mean_absolute_difference_as_percent_of_the_mean_size": 17.6, "mean_absolute_difference_in_changes_between_members_as_percent_of_their_mean_size": 54.5}, "rev-vdW-DF2 against r²SCAN+rVV10": {"on_each_member's_sign": {"agree": 2, "disagree": 0}, "on_each_pair's_order": {"agree": 1, "disagree": 0}, "mean_difference": 0.105, "mean_absolute_difference_as_percent_of_the_mean_size": 23.1, "mean_absolute_difference_in_changes_between_members_as_percent_of_their_mean_size": 27.3}, "RPBE against r²SCAN+rVV10": {"on_each_member's_sign": {"agree": 2, "disagree": 0}, "on_each_pair's_order": {"agree": 0, "disagree": 0, "too_close_to_tell": 1}, "mean_difference": 0.195, "mean_absolute_difference_as_percent_of_the_mean_size": 42.9, "mean_absolute_difference_in_changes_between_members_as_percent_of_their_mean_size": 100.0}}}, {"quantity": "the saddle's energy from the gas, in eV", "methods_and_checks": ["Plane-wave PAW DFT on slabs in the DFT code, with no zero-point terms. A learned potential proposed the structures, r²SCAN+rVV10 converged them, and any other method is a single point on those. This sort of step missed our check against measurements. Against 3 measured activation energies of hydrides' and HCl's sticking on Si(001) and Ge(001), with zero-point terms added and the lowest of our mechanisms for each, r²SCAN+rVV10 was off by 0.33 eV on average (98% of their mean size), and too low in each. On the same structures the error was 0.26 eV (77%) in HSE06-D3(BJ), 0.21 eV (62%) in rev-vdW-DF2, 0.19 eV (57%) in RPBE. An apparent activation energy of sticking is only a rough measure of the saddle's energy from the gas. RPBE has no dispersion term, so can put a state that dispersion binds, as it does a large adsorbed molecule, far too high. The methods' agreement is therefore also counted without it."], "members": [{"member": "H", "r²SCAN+rVV10": -0.03, "HSE06-D3(BJ)": -0.14, "rev-vdW-DF2": 0.11, "RPBE": 0.65, "ωB97M-V": 0.06}, {"member": "none", "r²SCAN+rVV10": -0.1, "HSE06-D3(BJ)": -0.19, "rev-vdW-DF2": 0.05, "RPBE": 0.65}], "agreement": {"margin": 0.03, "all methods but RPBE": {"on_each_member's_sign": {"agree": 0, "disagree": 2}, "on_each_pair's_order": {"agree": 1, "disagree": 0}}, "all methods": {"on_each_member's_sign": {"agree": 0, "disagree": 2}, "on_each_pair's_order": {"agree": 0, "disagree": 0, "too_close_to_tell": 1}}, "HSE06-D3(BJ) against r²SCAN+rVV10": {"on_each_member's_sign": {"agree": 1, "disagree": 0, "too_close_to_tell": 1}, "on_each_pair's_order": {"agree": 1, "disagree": 0}, "mean_difference": -0.1, "mean_absolute_difference_as_percent_of_the_mean_size": 153.8, "mean_absolute_difference_in_changes_between_members_as_percent_of_their_mean_size": 28.6}, "rev-vdW-DF2 against r²SCAN+rVV10": {"on_each_member's_sign": {"agree": 0, "disagree": 1, "too_close_to_tell": 1}, "on_each_pair's_order": {"agree": 1, "disagree": 0}, "mean_difference": 0.145, "mean_absolute_difference_as_percent_of_the_mean_size": 223.1, "mean_absolute_difference_in_changes_between_members_as_percent_of_their_mean_size": 14.3}, "RPBE against r²SCAN+rVV10": {"on_each_member's_sign": {"agree": 0, "disagree": 1, "too_close_to_tell": 1}, "on_each_pair's_order": {"agree": 0, "disagree": 0, "too_close_to_tell": 1}, "mean_difference": 0.715, "mean_absolute_difference_as_percent_of_the_mean_size": 1100.0, "mean_absolute_difference_in_changes_between_members_as_percent_of_their_mean_size": 100.0}}}, {"quantity": "the adsorption energy, in eV", "methods_and_checks": ["Plane-wave PAW DFT on slabs in the DFT code, with no zero-point terms. A learned potential proposed the structures, r²SCAN+rVV10 converged them, and any other method is a single point on those. This sort of step missed our check against measurements. Against 3 measured activation energies of hydrides' and HCl's sticking on Si(001) and Ge(001), with zero-point terms added and the lowest of our mechanisms for each, r²SCAN+rVV10 was off by 0.33 eV on average (98% of their mean size), and too low in each. On the same structures the error was 0.26 eV (77%) in HSE06-D3(BJ), 0.21 eV (62%) in rev-vdW-DF2, 0.19 eV (57%) in RPBE. An apparent activation energy of sticking is only a rough measure of the saddle's energy from the gas. RPBE has no dispersion term, so can put a state that dispersion binds, as it does a large adsorbed molecule, far too high. The methods' agreement is therefore also counted without it."], "members": [{"member": "H", "r²SCAN+rVV10": -0.43, "HSE06-D3(BJ)": -0.58, "rev-vdW-DF2": -0.38, "RPBE": 0.18, "ωB97M-V": -0.54}, {"member": "none", "r²SCAN+rVV10": -0.61, "HSE06-D3(BJ)": -0.8, "rev-vdW-DF2": -0.58, "RPBE": 0.15}], "agreement": {"margin": 0.03, "all methods but RPBE": {"on_each_member's_sign": {"agree": 2, "disagree": 0}, "on_each_pair's_order": {"agree": 1, "disagree": 0}}, "all methods": {"on_each_member's_sign": {"agree": 0, "disagree": 2}, "on_each_pair's_order": {"agree": 0, "disagree": 0, "too_close_to_tell": 1}}, "HSE06-D3(BJ) against r²SCAN+rVV10": {"on_each_member's_sign": {"agree": 2, "disagree": 0}, "on_each_pair's_order": {"agree": 1, "disagree": 0}, "mean_difference": -0.17, "mean_absolute_difference_as_percent_of_the_mean_size": 32.7, "mean_absolute_difference_in_changes_between_members_as_percent_of_their_mean_size": 22.2}, "rev-vdW-DF2 against r²SCAN+rVV10": {"on_each_member's_sign": {"agree": 2, "disagree": 0}, "on_each_pair's_order": {"agree": 1, "disagree": 0}, "mean_difference": 0.04, "mean_absolute_difference_as_percent_of_the_mean_size": 7.7, "mean_absolute_difference_in_changes_between_members_as_percent_of_their_mean_size": 11.1}, "RPBE against r²SCAN+rVV10": {"on_each_member's_sign": {"agree": 0, "disagree": 2}, "on_each_pair's_order": {"agree": 0, "disagree": 0, "too_close_to_tell": 1}, "mean_difference": 0.685, "mean_absolute_difference_as_percent_of_the_mean_size": 131.7, "mean_absolute_difference_in_changes_between_members_as_percent_of_their_mean_size": 83.3}}}, {"quantity": "the reaction energy, in eV", "methods_and_checks": ["Plane-wave PAW DFT on slabs in the DFT code, with no zero-point terms. A learned potential proposed the structures, r²SCAN+rVV10 converged them, and any other method is a single point on those. This sort of step missed our check against measurements. Against 3 measured activation energies of hydrides' and HCl's sticking on Si(001) and Ge(001), with zero-point terms added and the lowest of our mechanisms for each, r²SCAN+rVV10 was off by 0.33 eV on average (98% of their mean size), and too low in each. On the same structures the error was 0.26 eV (77%) in HSE06-D3(BJ), 0.21 eV (62%) in rev-vdW-DF2, 0.19 eV (57%) in RPBE. An apparent activation energy of sticking is only a rough measure of the saddle's energy from the gas. RPBE has no dispersion term, so can put a state that dispersion binds, as it does a large adsorbed molecule, far too high. The methods' agreement is therefore also counted without it."], "members": [{"member": "H", "r²SCAN+rVV10": -1.97, "HSE06-D3(BJ)": -2.14, "rev-vdW-DF2": -1.67, "RPBE": -1.03, "ωB97M-V": -2.12}, {"member": "none", "r²SCAN+rVV10": -1.92, "HSE06-D3(BJ)": -2.08, "rev-vdW-DF2": -1.6, "RPBE": -0.89}], "agreement": {"margin": 0.03, "all methods but RPBE": {"on_each_member's_sign": {"agree": 2, "disagree": 0}, "on_each_pair's_order": {"agree": 1, "disagree": 0}}, "all methods": {"on_each_member's_sign": {"agree": 2, "disagree": 0}, "on_each_pair's_order": {"agree": 1, "disagree": 0}}, "HSE06-D3(BJ) against r²SCAN+rVV10": {"on_each_member's_sign": {"agree": 2, "disagree": 0}, "on_each_pair's_order": {"agree": 1, "disagree": 0}, "mean_difference": -0.165, "mean_absolute_difference_as_percent_of_the_mean_size": 8.5, "mean_absolute_difference_in_changes_between_members_as_percent_of_their_mean_size": 20.0}, "rev-vdW-DF2 against r²SCAN+rVV10": {"on_each_member's_sign": {"agree": 2, "disagree": 0}, "on_each_pair's_order": {"agree": 1, "disagree": 0}, "mean_difference": 0.31, "mean_absolute_difference_as_percent_of_the_mean_size": 15.9, "mean_absolute_difference_in_changes_between_members_as_percent_of_their_mean_size": 40.0}, "RPBE against r²SCAN+rVV10": {"on_each_member's_sign": {"agree": 2, "disagree": 0}, "on_each_pair's_order": {"agree": 1, "disagree": 0}, "mean_difference": 0.985, "mean_absolute_difference_as_percent_of_the_mean_size": 50.6, "mean_absolute_difference_in_changes_between_members_as_percent_of_their_mean_size": 180.0}}}]}